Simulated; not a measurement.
{"formula": "Sr2ZnSi2O7", "space_group": "P-42_1m", "property": "surface energy and band edges", "of": {"face": "(1 0 0)", "termination": "O, with Sr at 1.15 Å beneath it as cut"}, "method": {"name": "r²SCAN on a slab, with HSE06 for the band edges that are marked so", "program": "dft", "known_error": "In our tests on ten faces, ionisation energies were on average 0.4 eV off in HSE06 and 0.8 in r²SCAN, and up to 1.1 and 1.7 too low (MgO), and seven faces' affinities 0.3 and 0.4 eV off on average, and up to 0.9 and 1.2; the surface energy is untested."}, "notes": ["The band edges are the crystal's own, and leave out the face's states in the gap.", "The cut isn't flat, but goes round some atoms.", "The cut breaks 14.5 Sr–O (2.55 to 2.56 Å) and 4.8 Zn–O (1.95 Å) bonds per nm², for the two new faces together.", "The slab is bare and stoichiometric. A learned potential (PET-OMat) chose its cut and starting positions, from which r²SCAN relaxed it, with its middle held. A reconstruction may have been missed.", "The remaining notes are on the crystal's structure and ground state.", "The gap in r²SCAN is typically 20 to 30% too narrow, by our tests."], "values": {"surface_energy_J_per_m2": 1.29, "ionisation_energy_eV": 6.95, "electron_affinity_eV": 2.36, "ionisation_energy_hse06_eV": 7.87, "electron_affinity_hse06_eV": 2.06, "gap_at_face_eV": 3.71, "filled_surface_states_above_valence_top_eV": 0.68, "empty_surface_states_below_conduction_bottom_eV": 0.21, "tensile_surface_stress_averaged_over_directions_N_per_m": 0.8, "outer_atoms_move_out_from_slab_middle_A": {"O": -0.16}}, "structure": {"cell": {"a": 8.002, "c": 5.169}, "sites": [["Sr", "4e", 0.1655, 0.6655, 0.4931], ["Zn", "2a", 0, 0, 0], ["Si", "4e", 0.3613, 0.8613, 0.0529], ["O", "2c", 0, 0.5, 0.8393], ["O", "4e", 0.3603, 0.8603, 0.7432], ["O", "8f", 0.0799, 0.1903, 0.8012]], "relaxed_in": "r²SCAN", "starting_structure": "a calculated one from the Materials Project", "slab": {"atoms": 72, "thickness_A": 24.0, "surface_cell": {"a": 5.17, "b": 8.0, "gamma": 90.0}}}, "ground_state": {"method": "r²SCAN", "program": "dft", "energy_above_hull_meV_per_atom": 0, "magnetic_order": "none"}, "run_times": {"this_property": ["The learned potential PET-OMat, first guess at the structure, which DFT may not use (24 atoms): 8 s on 4 vCPUs (Intel Xeon).", "The learned potential PET-OMat, screening and relaxations of candidate slabs, 3 runs (at most 128 atoms): from 3.4 min (1 face) to 12 min (12 faces) on 16 vCPUs, summing to 21 min.", "r²SCAN relaxation in a fixed cell, 6 runs (cell with vacuum): from 40 s (48 atoms, 8 k-points, 7 steps) to 92 s (120 atoms, 4 k-points, 6 steps) on 16 vCPUs (AMD EPYC), summing to 6.1 min.", "r²SCAN single point, 9 runs (cell with vacuum): from 21 s (48 atoms, 6 k-points) to 85 s (120 atoms, 9 k-points) on 16 vCPUs (AMD EPYC), summing to 5.4 min.", "r²SCAN single point, 4 runs: from 13 s (24 atoms, 36 k-points) to 55 s (48 atoms, 6 k-points, cell with vacuum) on 4 vCPUs, summing to 1.8 min.", "r²SCAN single point with band energies, 3 runs (cell with vacuum): from 77 s (72 atoms, 8 k-points, bands at 18 k-points) to 3.4 min (120 atoms, 9 k-points, bands at 14 k-points) on 16 vCPUs (AMD EPYC), summing to 6.2 min.", "r²SCAN single point with band energies, 2 runs (24 atoms, bands at 1 k-point): 11 s (16 k-points) and 17 s (36 k-points) on 4 vCPUs (AMD EPYC).", "HSE06 single point (24 atoms, 16 k-points): 10 s on 16 vCPUs (AMD EPYC).", "HSE06 single point, unfinished (72 atoms, 4 k-points, cell with vacuum): 5.0 h on 16 vCPUs (AMD EPYC).", "HSE06 single point, 2 runs (48 atoms, 6 k-points, cell with vacuum): 9.2 to 12 min each on 16 vCPUs (AMD EPYC).", "Together these used 96 vCPU-hours.", "These runs were for 3 cuts of its faces together."]}}